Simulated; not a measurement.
{"formula": "K3DyBi2Se6", "space_group": "C2/m", "property": "electric field gradients and quadrupole couplings", "method": {"name": "r²SCAN+rVV10", "program": "our DFT code", "known_error": "In our tests on 74 crystals, 83 quadrupole couplings of various elements lay typically 10% from the measured ones, and within 25% four times in five, though small ones can be far off."}, "notes": ["The gradients are for atoms at rest. Vzz is the tensor's principal value of largest size. A coupling is the size of eQVzz/h, for the isotope's tabulated quadrupole moment Q (Stone, IAEA, INDC(NDS)-0833, 2021, and for Bi arXiv:2503.19488). A site's number counts its element's sites in the structure's order. The gradients are calculated with harder PAW data than usual, which can change the gradients at elements other than Bi by about a tenth.", "Spin–orbit coupling is left out, which can move the gradients at and beside Bi. In our tests it moved some heavy elements' by next to nothing, and Bi's in Bi₂Se₃ by over half.", "Any hyperfine field from the 4f moments of Dy is left out.", "The remaining notes are on the crystal's structure and ground state.", "Dy is calculated as trivalent, with its 4f electrons held in the core, so their moment and levels are left out. Its PAW file is pslibrary's, regenerated with an added f projector that was set by agreement with VASP.", "Without spin–orbit coupling, the gap in r²SCAN+rVV10 of a compound of Pb, Bi or Po can be far wider than the real one, as it is in PbTe and Bi₂Te₃.", "With spin–orbit coupling a gap in r²SCAN+rVV10 is usually too narrow, so it needn't be nearer the real one than the gap without.", "The ground state's values with spin–orbit coupling are our DFT code's without it, plus the changes that VASP finds in r²SCAN, since our DFT code can't add it with our PAW files that hold 4f electrons in the core."], "caution": "The crystal's structure or ground state is in some doubt; see the notes after the results.", "structure": {"cell": {"a": 7.341, "b": 12.713, "c": 7.959, "beta": 107.89}, "sites": [["K", "2a", 0, 0, 0], ["K", "4g", 0, 0.3302, 0], ["Dy", "2d", 0, 0.5, 0.5], ["Bi", "4h", 0, 0.1663, 0.5], ["Se", "4i", 0.2451, 0, 0.7132], ["Se", "8j", 0.2337, 0.337, 0.712]], "relaxed_in": "r²SCAN+rVV10", "starting_structure": "a calculated one from the Alexandria database"}, "values": {"sites": {"K1": {"Vzz_1e21_V_per_m2": -1.24, "asymmetry": 0.12, "isotope": "39K", "quadrupole_coupling_size_MHz": 1.8, "highest_NQR_line_MHz": 0.903}, "K2": {"Vzz_1e21_V_per_m2": -1.24, "asymmetry": 0.05, "isotope": "39K", "quadrupole_coupling_size_MHz": 1.81, "highest_NQR_line_MHz": 0.904}, "Dy": {"Vzz_1e21_V_per_m2": null}, "Bi": {"Vzz_1e21_V_per_m2": -2.3, "asymmetry": 0.03, "Vzz_axis": "at 56° to its shortest bond (to Se)", "isotope": "209Bi", "quadrupole_coupling_size_MHz": 23.5, "highest_NQR_line_MHz": 3.92}, "Se1": {"Vzz_1e21_V_per_m2": -12.9, "asymmetry": 0.03}, "Se2": {"Vzz_1e21_V_per_m2": -12.8, "asymmetry": 0.07}}}, "ground_state": {"method": "r²SCAN+rVV10", "program": "our DFT code", "energy_above_hull_meV_per_atom": 0, "magnetic_order_without_4f_moments": "none"}, "notes_on_the_results": {"notes": ["In 10²¹ V/m², Vzz comes out as +2.9 (asymmetry 0.11) at Dy. That isn't given as a value, since the 4f electrons are frozen as a round shell, which leaves out their own gradient.", "By Löwdin's projections, Bi's p orbital along the axis of Vzz holds 0.76 electrons, and the two across it 0.74 each on average. These counts move charge from anions to cations, so they compare only between sites with like neighbours, and to about 0.03 electron. In our tests an imbalance of under 0.2 electron followed the gradient poorly.", "The remaining notes are on the crystal's structure and ground state.", "The ground state's band edges weren't searched for again with spin–orbit coupling, so its gap with that may be too wide."]}, "run_times": {"this_property": ["Our DFT code, r²SCAN+rVV10 single point with electric field gradients (12 atoms, 5×5×5 k-mesh, 800 eV cutoff): 28 s on 16 vCPUs (Intel Xeon).", "Our DFT code, r²SCAN+rVV10 single point (12 atoms, 5×5×5 k-mesh): 19 s on 16 vCPUs (Intel Xeon).", "Together these used 13 vCPU-minutes."]}}